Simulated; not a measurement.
{"film": "amorphous In–Ga–Zn oxide (In:Ga:Zn = 10:1:1)", "defect": "two H in an oxygen vacancy", "method": "Plane-wave PAW DFT in VASP 6.6.1, with the potentials In_d, Ga_d_GW, Zn, O and H, at 450 eV, in a periodic amorphous cell of about 72 metal atoms, made self-consistent at the one k-point (¼, ¼, ¼). Each run begins with a rough one in PBEsol, which in a charged cell gives a BRMIX warning, as it starts from neutral atoms. Every run is a single point at a structure that r²SCAN relaxed in our DFT code, in a cell that a learned potential had quenched. A defect's structure is a minimum from a search about one site. It needn't be the lowest there, nor its charge the stable one. The cell has one defect for about 100 O, and a uniform background cancels any charge. Its O are matched to the perfect film's by the least movement, which also names any vacant site, and a distance from the defect is from the nearest of that site and its H. r²SCAN and LAK are meta-GGAs, and HSE06 is a screened hybrid. A shift is a core electron's binding energy, as XPS sees it, less its element's mean in the perfect cell. An initial-state shift has no hole, and is that of the depth of r²SCAN's 1s level, for the metals too. A shift with the hole comes from the cost in total energy of taking an electron from one atom's O 1s, In 3d, Ga 2p or Zn 2p shell and out of the cell, while the valence electrons relax, without spin, and the atoms and the other core electrons are held. That cost less the 1s level's depth is set against its mean over eight O, or two atoms of that metal, drawn at random from the perfect cell, and the difference is added to the initial-state shift. A defect's cell is aligned with the perfect one on the levels of the half of the atoms that lie furthest from the defect. The atoms described are any hydroxyl's O, the nearest metal to any H on metal and, where electrons are trapped, the nearby metal or pair of metals whose spheres gain most s electrons in r²SCAN. Beside an H, those must also match the metals that hold the electrons in our DFT code. If that leaves no O or no metal, the most changed one is added, which is that within 4 Å whose 1s level the defect moves most, up or down. In, Ga and Zn count as bonded to O within 2.65, 2.35 and 2.5 Å, and to H within 2.45, 2.2 and 2.25, and H to O within 1.3.", "film's_making": "The film is modelled by 7 cubic, periodic and stoichiometric cells of 177 atoms, with no surface and no hydrogen of their own. A learned potential cooled each from a melt, at 30 K/ps from 1,900 to 700 K, at no pressure. Most compositions were cooled more slowly, but those like this one then tend to crystallise. 1 more of this film's cells was dropped for beginning to crystallise. r²SCAN relaxed the cells to zero pressure, though a cube keeps a shear stress of about 1 GPa, and aged them: it put a vacancy (neutral, and +2) or a proton at each O, or a hydride beside each metal atom, relaxed, undid that and relaxed again, and kept any form that was over 0.04 eV lower with no O–O or metal–metal bond. A wider search can still find lower ones. A sputtered or ALD film isn't made so, and its structure may differ.", "known_errors": "An initial-state shift can have the wrong sign beside a defect: in our first 450 or so defects, r²SCAN's hole added 0.4 to 1.0 eV at a hydroxyl, and took 0.3 to 1.0 eV from a metal with trapped electrons, 0.2 ± 0.1 from a hydride's metal and 0.1 ± 0.2 from an O beside a vacancy. Beside a charged defect that was alone, with no free carriers, the shifts would be roughly 0.2 eV higher for each positive charge and lower for each negative one, which can be 100% of them, and that isn't added. The few drawn atoms leave the zero of the shifts with a hole unsure by about 0.04 eV, or 8% of a shift of 0.5 eV. In five defects' cells, a cutoff of 600 eV or four k-points moved r²SCAN's shifts by at most 0.01 eV, or 2% of their mean size. Between gases, such shifts were within about 5% of those of PySCF with all electrons, though each metal had only two or three gases. No larger cell was tried, and no second code has repeated a film.", "lab_check": "Against hydroxyls' measured O 1s shifts in eight crystalline hydroxides and oxyhydroxides, r²SCAN's were 14% (0.16 eV) off on average, mostly too small, which passes our bar of 25%. LAK's and HSE06's were 12% off. In amorphous InGaZnO₄, ZnGa₂O₄ and ZnAl₂O₄, seven separations of O 1s from a metal's line, less the same in that metal's own oxide, were 92% (0.23 eV) off in r²SCAN, which misses that bar, though the sources themselves scatter by 0.1 to 0.3 eV. The shifts of metal–metal bonds in GaSe and InSe had the right sign and were 33% too small, but are too few for a test. No shift at a vacancy or a hydride was checked.", "series": "XPS shifts: pairs of H in oxygen vacancies in amorphous In–Ga–Zn oxide (In:Ga:Zn = 10:1:1)", "cell": {"name": "cell 1, site 141", "atoms_with_no_defect": "In60 Ga6 Zn6 O105", "side_Å": 13.34, "film's_density_g/cm³": 6.57}, "charge": "+2", "hydrogen_is": "one H on metal and a hydroxyl", "metals_about_the_vacant_site_in_the_perfect_film": "In4", "atoms_within_4_Å_of_the_defect_or_described_below,_by_their_numbers_in_this_cell,_xyz_in_Å": "the vacant site: 0.12 0.08 0.19; H 176: 0.00 0.00 0.00; H 177: 0.91 0.63 -3.02; O 170: 1.21 0.77 -3.93; In 12: 0.02 -1.67 -1.08; In 39: 1.65 1.35 -0.55; O 144: 2.56 -0.15 -1.70; O 140: -0.01 2.17 -1.65; In 30: -1.64 1.10 1.30; In 24: 1.13 -0.92 2.05; In 18: 1.54 -1.40 -4.34; In 25: 0.92 3.11 -3.44; In 51: 3.53 0.97 -3.21; O 73: 1.55 -2.18 0.29; O 97: 2.66 0.16 1.08; O 119: -0.47 0.29 2.87; O 114: 2.64 2.64 -2.25; In 38: -1.77 1.33 -2.64; O 166: -2.64 1.09 -0.60; O 101: -1.59 -0.81 -2.31; O 80: -0.63 2.98 1.06; O 168: -1.08 2.77 -4.18; O 134: 0.87 -2.51 -2.70; O 100: -2.76 -0.79 1.43; In 33: -2.96 -1.14 -0.67; O 116: -1.59 -2.85 -0.45; O 159: 3.62 -0.84 -4.39; O 132: -0.18 -2.57 2.49; O 165: -0.49 -1.83 -5.17; O 126: 2.54 2.86 0.52; In 20: 3.51 -1.39 -0.30; O 124: -2.58 0.46 -4.50; O 88: 1.74 -0.92 -6.39; O 142: 3.97 1.97 -5.03", "atoms": [{"line": "O 1s of atom 170", "is": "a hydroxyl's O", "neighbours_(and_how_many_O_each_metal_has)": "In at 2.24 Å (6 O), In at 2.40 Å (6 O), In at 2.44 Å (6 O); H at 0.967 Å", "from_the_defect_Å": 0.97, "in_the_perfect_film": "In at 2.12 Å (6 O), In at 2.19 Å (6 O), In at 2.20 Å (6 O)", "moved_from_there_Å": 0.18, "initial-state_shift_in_r²SCAN_eV": 0.92, "of_which_the_change_from_the_perfect_film_eV": 1.64, "shift_with_the_hole_eV": {"r²SCAN": 1.66, "LAK": 1.86, "HSE06": 1.66}}, {"line": "In 3d of atom 12", "is": "the nearest metal to an H on metal", "neighbours": "O at 2.01, 2.10, 2.11 and 2.20 Å; H at 1.99 Å; nearest metal In at 3.06 Å", "from_the_defect_Å": 1.99, "in_the_perfect_film": "O at 2.00, 2.09, 2.11, 2.15 and 2.24 Å; nearest metal In at 3.05 Å", "moved_from_there_Å": 0.06, "initial-state_shift_in_r²SCAN_eV": 0.36, "of_which_the_change_from_the_perfect_film_eV": 0.41, "shift_with_the_hole_eV": {"r²SCAN": 0.25, "LAK": 0.25, "HSE06": 0.25}}], "other_atoms_within_4_Å": {"columns": "the atom (and its neighbours), its distance from the defect in Å, its initial-state shift in r²SCAN, and the change in that from the perfect film, in eV", "rows": ["In 39 (5 O and 1 H, was 5 O) 2.13 0.53 0.44", "O 144 (In3) 2.26 0.17 0.32", "O 140 (In4) 2.26 0.52 0.24", "In 30 (5 O and 1 H, was 6 O) 2.31 0.25 0.38", "In 24 (5 O, was 6 O) 2.34 0.30 0.37", "In 18 (6 O) 2.50 0.03 0.27", "In 25 (6 O) 2.52 -0.03 0.33", "In 51 (6 O) 2.65 -0.13 0.42", "O 73 (In4) 2.68 0.28 0.43", "O 97 (In4) 2.69 0.08 0.41", "O 119 (In4) 2.75 0.34 0.34", "O 114 (In4) 2.76 -0.07 0.26", "In 38 (6 O) 2.79 0.17 0.05", "O 166 (In4) 2.92 0.39 0.20", "O 101 (In4) 2.92 0.40 0.13", "O 80 (In4) 3.12 0.55 0.16", "O 168 (In4) 3.14 0.12 0.09", "O 134 (In3) 3.15 0.01 0.13", "O 100 (In4) 3.21 0.40 0.13", "In 33 (5 O) 3.24 0.37 0.06", "O 116 (In3Zn) 3.30 0.14 0.04", "O 159 (In3Ga) 3.37 0.73 0.24", "O 132 (In4) 3.52 0.15 0.11", "O 165 (In3Ga) 3.54 0.54 0.07", "O 126 (In4) 3.70 -0.09 -0.06", "In 20 (6 O) 3.73 -0.15 0.40", "O 124 (In3Zn) 3.79 -0.24 -0.02", "O 88 (In2Ga) 3.80 -0.31 0.18", "O 142 (In4) 3.90 0.21 0.12"]}, "initial-state_shifts_in_r²SCAN_of_the_cell's_103_O_other_than_a_hydroxyl's": {"mean_change_from_the_perfect_film_of_the_20_within_4_Å_eV": 0.18, "greatest_eV": {"here": 0.73, "at_the_same_sites_in_the_perfect_film": 0.81}, "number_over_+0.8_eV": {"here": 0, "at_the_same_sites_in_the_perfect_film": 1}}, "rough_addition_to_the_shifts_beside_the_defect_if_it_were_alone,_with_no_background_or_free_carriers,_as_a_point_charge_in_the_film's_calculated_static_permittivity_eV": 0.35, "mean_seconds_for_one_hole_on_16_vCPUs,_with_the_last_two_starting_from_r²SCAN's_orbitals": {"the start in PBEsol": 378, "r²SCAN": 570, "LAK": 764, "HSE06": 3223}, "run_times": ["r²SCAN ground state, with core levels and field gradients, in VASP, 2 runs (177 to 178 atoms): 458 to 693 s each on 16 vCPUs (AMD EPYC).", "single points with a core hole in r²SCAN, then LAK, then HSE06, in VASP, 2 runs (178 atoms): 4,751 to 5,123 s each on 16 vCPUs (AMD EPYC).", "LAK ground state, with core levels and field gradients, in VASP (178 atoms): 879 s on 16 vCPUs (AMD EPYC).", "HSE06 ground state, with core levels and field gradients, in VASP (178 atoms): 2,710 s on 16 vCPUs (Intel Xeon)."]}